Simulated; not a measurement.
{"formula": "C10H7Br2NO3S", "space_group": "P-1", "property": "band gap", "method": {"name": "HSE06, without phonons or spin–orbit coupling, but for the values that name the coupling", "program": "dft", "known_error": ""}, "notes": ["HSE06's band edges were sought on its k-mesh, at points where the ground state's bands lie at or near their edges, and where its own levels pointed to a narrower gap. So a place that symmetry doesn't fix is usually taken from those bands, and is only rough.", "Coordinates of k are in the reciprocal axes of the conventional cell."], "structure": {"cell": {"a": 4.724, "b": 7.22, "c": 18.086, "alpha": 88.13, "beta": 89.3, "gamma": 72.58}, "sites": [["C", "2i", 0.0149, 0.4218, 0.3161], ["C", "2i", 0.0972, 0.72, 0.707], ["C", "2i", 0.1511, 0.7951, 0.7777], ["C", "2i", 0.1612, 0.2517, 1.0035], ["C", "2i", 0.1964, 0.7373, 0.5811], ["C", "2i", 0.2165, 0.8103, 0.649], ["C", "2i", 0.2377, 0.0818, 0.8831], ["C", "2i", 0.3079, 0.2376, 0.9277], ["C", "2i", 0.3431, 0.9528, 0.6803], ["C", "2i", 0.396, 0.0504, 0.8103], ["H", "2i", -0.0005, 0.1138, 0.8732], ["H", "2i", 0.0807, 0.6984, 0.0006], ["H", "2i", 0.2206, 0.1106, 0.0327], ["H", "2i", 0.2255, 0.3527, 0.0385], ["H", "2i", 0.2355, 0.3775, 0.8974], ["H", "2i", 0.2998, 0.942, 0.9137], ["H", "2i", 0.4516, 0.7972, 0.0663], ["O", "2i", 0.0975, 0.7465, 0.8394], ["O", "2i", 0.4057, 0.8826, 0.2071], ["O", "2i", 0.4522, 0.0653, 0.6493], ["N", "2i", 0.3023, 0.9358, 0.759], ["S", "2i", 0.0274, 0.556, 0.5895], ["Br", "2i", 0.1852, 0.5853, 0.263], ["Br", "2i", 0.3324, 0.8003, 0.4899]], "relaxed_in": "r²SCAN+rVV10", "starting_structure": "a measured one from the Crystallography Open Database"}, "values": {"band_gap_eV": 3.56, "gap_type": "indirect", "valence_top_at": "near k = (0.48, 0.17, −0.09)", "conduction_bottom_at": "near k = (0.05, 0, 0.45)", "least_direct_gap_eV": 3.68, "least_direct_gap_at": "near k = (0.47, 0.15, −0.07)", "band_gap_with_spin_orbit_eV": 3.56}, "ground_state": {"method": "r²SCAN+rVV10", "program": "dft", "energy_above_hull_meV_per_atom": 297, "band_gap_eV": 2.81, "magnetic_order": "none"}, "notes_on_the_results": {"notes": ["Spin–orbit coupling doesn't change the gap in r²SCAN on this structure, and so is taken not to change HSE06's.", "The remaining notes are on the crystal's structure and ground state.", "Its volume ends 7% smaller than in the measured structure from which it began. The calculation leaves out thermal and zero-point expansion."]}, "run_times": {"this_property": ["HSE06 single point with band energies (48 atoms, 18 k-points, bands at 9 k-points): 50 s on 32 vCPUs (Intel Xeon).", "r²SCAN single point, 2 runs (48 atoms): 10 s (18 k-points) and 37 s (70 k-points) on 16 vCPUs (Intel Xeon).", "r²SCAN single point with band energies, 3 runs (48 atoms, 18 k-points): from 8 s (bands at 30 k-points) to 30 s (bands at 81 k-points) on 16 vCPUs, summing to 66 s.", "r²SCAN+SOC single point with band energies (48 atoms, 18 k-points, with a search for the band edges over many further k-points): 17 s on 16 vCPUs (AMD EPYC).", "Together these used 61 vCPU-minutes.", "Of these, the runs added for a study of the band edges with spin–orbit coupling (methods run: r²SCAN, r²SCAN+SOC) used 35 vCPU-minutes.", "A calculation may also rest on runs that weren't added for it."]}}